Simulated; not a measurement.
{"formula": "Sr(NO3)2", "space_group": "Pa-3", "property": "point defect", "of": {"defect": "Li on Sr's site"}, "method": {"name": "r²SCAN supercell at one k-point, searched from several starting structures in PBEsol, corrected for its size, and set against HSE06's band edges", "program": "VASP 6.6.1, with our DFT code for the band edges and the permittivity, and pydefect 0.10.1 for the correction", "known_error": "Twenty-four acceptors' levels were 0.26 eV from measured ones on average, and mostly too deep, and localised holes were up to 0.8 eV too deep; formation energies were 0.5 eV off for Schottky and Frenkel pairs, nearly all in halides, and a like calculation of neutral oxygen vacancies was 0.8 eV off."}, "notes": ["Charges from +1 to −1 were calculated, in a supercell of 72 atoms whose images lie 11.0 Å apart. There, at one mean-value k-point, away from Γ, VASP relaxed ten defect structures with PBEsol, and then, with r²SCAN, the best at each charge that the defect held. A relaxation stops, often at its first step in the second functional, once it is predicted to gain under 4 meV more in the first or 8 meV in the second, and that gain is counted. One that runs out of steps may have up to 50 meV left. The size correction (after Kumagai and Oba) uses a static permittivity of 5.6.", "The remaining notes are on the crystal's structure and ground state.", "The gap in r²SCAN is typically 20 to 30% too narrow, by our tests."], "caution": "Some of these results are doubtful; see the notes after them.", "structure": {"cell": {"a": 7.767}, "sites": [["Sr", "4a", 0, 0, 0], ["N", "8c", 0.3412, 0.3412, 0.3412], ["O", "24d", 0.0273, 0.7296, 0.7806]], "relaxed_in": "r²SCAN", "starting_structure": "a measured one from the Crystallography Open Database"}, "values": {"host_band_gap_eV": 5.88, "stable_charges": [0, -1], "further_charges_may_be_stable": true, "transition_levels": [{"charges": "0/-1", "above_valence_band_eV": 2.44, "below_conduction_band_eV": 3.44, "kind": "hole localised at the defect"}], "formation_energy_with_fermi_level_at_valence_band_top_eV": {"0": 2.96, "-1": 5.39}, "formation_energy_with_fermi_level_in_mid_gap_eV": 2.45, "growth_for_these_energies": {"chemical_potentials_from_elements_at_0_K_eV": {"Li": -2.72, "Sr": -5.45}, "in_equilibrium_with": ["N₂ gas at 1000 K and 1 bar", "solid Li₂O from the Materials Project", "solid SrO from the Materials Project"]}, "unpaired_electrons": {"0": 1, "-1": 0}, "capture_of_a_carrier": {"charge_before": 0, "captures": "electron", "zero_phonon_line_eV": 3.44, "relaxation_energy_eV": 1.05, "mean_phonon_energy_meV": 81, "huang_rhys_factor": null, "classical_barrier_to_nonradiative_capture_eV": 1.35, "emission_peak_if_radiative_eV": 2.39, "emission_width_at_300_K_eV": 0.72}}, "ground_state": {"method": "r²SCAN", "program": "our DFT code", "energy_above_hull_meV_per_atom": 0, "magnetic_order": "none"}, "notes_on_the_results": {"notes": ["Aligned by the mean electrostatic potential, HSE06's valence-band top lies 0.93 eV below r²SCAN's, and its conduction-band bottom 0.58 eV above r²SCAN's, whose gap is 4.36 eV with the supercell's settings. Unless it is said below, a deep level stays put while those edges move, so its depth changes by that edge's shift.", "At the level (0/−1) the hole is localised on and around one O (one with 1 N and 1 Sr neighbours). Its energy is taken from the orbital that it empties, in the distorted cell with that orbital filled, since r²SCAN would spread it out, and moves with the valence-band top from r²SCAN to HSE06. It isn't known whether the defect can turn positive, since no starting structure put a second hole into the first one's distortion.", "At a charge of −1, it has 6 O at 2.02 to 3.00 Å and 3 N at 2.85 to 2.88 Å, where Sr had 12 O at 2.71 to 2.82 Å and 6 N at 3.17 Å (of which 3 N are now 3.70 to 3.77 Å away and 6 O are now 3.05 to 3.58 Å away), and lies 0.9 Å off the site. At a charge of 0 the defect has the localised hole. 52% of its orbital is on one O, with 47% in all on two more O nearby. The first O's bond to N, of 1.25 Å, hardly changes, and its bond to Sr, of 2.73 Å, lengthens by 0.84 Å. The angle between those two bonds closes from 97° to 81°.", "By these energies the crystal can't form from N₂ and O₂ at 1000 K and 1 bar (−1.03 eV for N and −1.10 eV for O), so the growth that needs the least of those gases is taken, whether or not it is the best.", "At a charge of 0 the defect can capture an electron from the conduction-band bottom, which frees 3.44 eV. The atoms then move, by 5.9 amu^½ Å in mass-weighted distance, and give 1.05 eV to phonons, so the emission peaks at 2.39 eV. Of that relaxation, 0.37 eV is the correction for the cell's size, mostly for the ions' polarisation beyond it. The motion and its forces are only those within the cell. By the forces that set off that motion, the phonons' mean energy is 81 meV, and so the Huang–Rhys factor is 13. That makes the band 0.69 eV wide at half its height in the cold, and 0.72 eV at 300 K. The two states' parabolas cross 1.4 eV up, which is the classical barrier to capture without light. Any error in HSE06's gap passes into these energies. Stiff modes rule the phonons' mean energy, and far softer ones the atoms' motion, so that Huang–Rhys factor can't be trusted. The electron is taken from its band's edge, though by this method it first traps itself in this crystal, by 1.58 eV, which would lower the zero-phonon line by as much. In our tests in GaN, this method's emission peaks were 0.15 to 0.9 eV too low.", "These further numbers aren't settled. A state at a charge of +1 isn't counted, since this method can't put a further, loosely held hole on the same footing as the trapped first one. If it is counted, then by r²SCAN's own states, at +1, 0 and −1, without the trapped one, (+1/0) lies 0.78 eV above the valence-band top.", "By this method a hole also traps itself in the perfect crystal, by 1.00 eV, so no more than the rest of its depth binds it to the defect.", "With the Fermi level less than 0.49 eV below the conduction-band bottom its energy is below zero, so it would form until it had pushed the Fermi level back.", "Only the nearest neighbours are listed, so longer bonds may be left out. HSE06 often makes so wide a gap too narrow, by a few tenths of an eV or, in the widest, by over 2 eV, so levels may lie further from one edge or both than is given, and one just inside the true gap may be missed. The edges' error also passes into the formation energies of charged states, and of those with a shallow or localised carrier."]}, "run_times": {"this_property": ["Our DFT code, r²SCAN single point (36 atoms, 3×3×3 k-mesh): 7 s on 4 vCPUs (Intel Xeon 6975P-C).", "Our DFT code, HSE06 single point (36 atoms, 3×3×3 k-mesh): 44 s on 16 vCPUs (AMD EPYC).", "Our DFT code, HSE06 single point with band energies (36 atoms, 3×3×3 k-mesh, bands at 1 k-point): 76 s on 16 vCPUs (AMD EPYC).", "Our DFT code, r²SCAN single point with band energies (36 atoms, 54 k-points, bands at 4 k-points): 16 s on 4 vCPUs (AMD EPYC).", "Our DFT code, r²SCAN DFPT Γ-point phonons, permittivity and Born charges with their ground state (36 atoms, 3×3×3 k-mesh, further k-points of its own for the field's response): 47 s on 16 vCPUs (AMD EPYC).", "pydefect, finite-size charge corrections, 18 runs: 2 to 4 s each on 4 vCPUs, summing to 51 s.", "Its runs, timed or not, include those on the perfect crystal, and any on an element, but not those behind its hull of competing phases."]}}